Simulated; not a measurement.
{"formula": "KNa2AlO3", "space_group": "Pnma", "property": "spin–orbit splittings at the band edges", "method": {"name": "r²SCAN with spin–orbit coupling", "program": "dft", "known_error": "In our tests on 11 semiconductors with no atom heavier than tellurium, r²SCAN's split-off energies were typically 5% under the measured ones (in Carrier and Wei, arXiv:cond-mat/0403409), while its gaps are usually too narrow, and its spin splittings have had only one test against measurement (Sakano et al., arXiv:1205.3005)."}, "notes": ["The bands, and so the gap, were made self-consistent with spin–orbit coupling, with no atom moved.", "The crystal has an inversion, which with time reversal keeps every level twofold, so no band's spins are split.", "Coordinates of k are in the reciprocal axes of the conventional cell.", "The remaining notes are on the crystal's structure and ground state.", "The gap in r²SCAN is typically 20 to 30% too narrow, by our tests."], "structure": {"cell": {"a": 6.453, "b": 5.893, "c": 10.172}, "sites": [["K", "4c", 0.1504, 0.25, 0.4813], ["Na", "8d", 0.0062, 0.0051, 0.7667], ["Al", "4c", 0.1581, 0.25, 0.005], ["O", "4a", 0, 0, 0], ["O", "4c", 0.2854, 0.25, 0.157], ["O", "4c", 0.3092, 0.25, 0.8617]], "relaxed_in": "r²SCAN", "starting_structure": "a guess, made by putting other elements into another crystal's structure, and relaxing or resizing it with learned potentials"}, "values": {"r²SCAN_gap_without_the_coupling_eV": 3.9, "r²SCAN_gap_with_the_coupling_eV": 3.9, "valence_top_at": "zone-boundary point k = (0.5, 0, 0.5)", "conduction_bottom_at": "Γ", "valence_spin_splitting_meV": 0, "valence_spin_splitting_coefficient_α_eV_Å": 0, "conduction_spin_splitting_meV": 0, "conduction_spin_splitting_coefficient_α_eV_Å": 0}, "ground_state": {"method": "r²SCAN", "program": "dft", "energy_above_hull_meV_per_atom": 0, "magnetic_order": "none"}, "notes_on_the_results": {"notes": ["Without the coupling, neither edge is a threefold level that lies clear of the other bands, so no split-off energy is given."]}, "run_times": {"this_property": ["r²SCAN+SOC single point with band energies (28 atoms, 24 k-points, with a search for the band edges over many further k-points): 25 s on 16 vCPUs (Intel Xeon)."]}}